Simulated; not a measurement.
{"what": "the Si 2p and O 1s XPS lines at a defect", "defect": "a vacancy of O", "place": "0.2 Å into the amorphous SiO₂ from interface 1, Si(001) under SiO₂", "stack": "SiO₂ on Si(001) (model 2)", "series": ["XPS lines: the O vacancy in a stack of SiO₂ on Si(001) (model 2), by its depth at interface 1, Si(001) under SiO₂"], "model": "The clean cell has 257 atoms and is 12.2 × 12.2 Å in the plane. It repeats 18 Å of Si and 12 Å of amorphous SiO₂, with no vacuum. In the plane the Si has r²SCAN's lattice constant (a = 5.444 Å). The film is one small, fully bonded network of about 2.2 g/cm³, which stands in for the glass. The channel's atoms with one, two and three bonds to O number 5, 4 and 3 at interface 1, and 3, 4 and 5 at interface 2. The cell is one of 48 networks that were annealed by switching bonds under a model of springs, with six H atoms on chosen sorts of site. The learned potential PET-MAD relaxed the lowest, and r²SCAN chose among eight for a low energy, a clean gap, a small field in the channel and a usual density. The cell was aged until 47 anneals and pushes with PET-MAD proposed nothing that r²SCAN put 0.01 eV lower. r²SCAN then relaxed its atoms and its period. A real interface has many local structures, and this is only one.", "method": "XPS binding energies by ΔSCF in VASP 6.6.1, with plane waves to 420 eV and PAW potentials, in the screened hybrid HSE06, the meta-GGA r²SCAN and the GGA PBEsol, each self-consistent. A binding energy is the total energy with one core electron taken from one atom, less the ground state's, with the atoms held. The valence electrons relax about the hole. The hole is spherical and has no spin, and the other core electrons are frozen, so there are no multiplets, spin–orbit splittings, satellites or widths. The structures were relaxed beforehand in our DFT code's HSE06. The runs have the one k-point (¼, ¼, ¼). The electron leaves the cell, and the hole's periodic images are removed by this study's own solution of Komsa and Pasquarello's model, with the layers' calculated optical permittivities. That leaves a lone hole at its nearest interface, with the thick layer on each side going on for ever, and with any layer of under 8.5 Å between them as it is. No layer has free carriers. The defect has the lowest form that a search found near its site, from starts that were built by rule or proposed by learned potentials. It's named as it was built, and its bonds show what it became. Only a few of the added and near atoms have a hole. Most near ones were picked for a bond to an added atom or for the largest change of their potential in our DFT code, so they aren't typical. Each charge has the spin that a search for lower electronic states found in our DFT code, and keeps it with the hole. Of the charges that stayed at the defect, those given are up to three that HSE06 has lowest as the Fermi level crosses the gap of Si, with the one at its top, and the neutral one of a bare O vacancy. None under −4 was tried, and those over +4 only for some impurities and added protons. The defect's own images are removed by that model too, with static permittivities, and its cell is lined up with the clean stack at the far atoms. The PAW files are H, O and Si_GW. VASP's warning from BRMIX comes once, as a charged cell's run starts from neutral atoms' densities, and is harmless there. Where mixing didn't settle, a run went on by direct minimisation, and any error from FEXCP is that first try's.", "known_errors": "Against measurements, this study's HSE06 values (r²SCAN's at metals) were off on average by 0.32 eV (28.4%) in 55 shifts of atoms at interfaces or defects (with the right sign in 50 of the 51 of 0.3 eV or more), 0.33 eV (12.1%) in 16 shifts between layers (with the right sign in 16 of the 16 of 0.3 eV or more) and 0.42 eV (42% of a typical shift of 1 eV) in 38 lines counted from another element's or from a metal's Fermi level. Our marks are 25% with nine right signs in ten for each of the first two groups, and 0.5 eV for the third. By those, the first misses. Without GeO₂'s values, whose miss led us to change Ge's PAW file, the first group was 0.29 eV (26.6%) off, and the first misses. 49 more measured values have no calculated one. A measured peak's assignment to a bonding is itself often inferred, and some were measured on another shell, as Ga's and Ge's 3d. Of the shifts in the first two groups, Si's 36 were 0.20 eV (10.8%) off; O's 12 were 0.50 eV (32.1%) off. As a test of the frozen core, HSE06's shifts between gas molecules were set against all-electron ΔSCF in PySCF: Si 2p was, on average over 5 shifts, 0.26 eV (12%) too large; O 1s was, on average over 15 shifts, 0.02 eV (1%) off. In r²SCAN, a cell of twice the area moved six shifts in three clean stacks by up to 0.04 eV (4% of a shift of 1 eV), and a 4 × 4 mesh of k-points by up to 0.01. A shift between two layers includes this model's interface dipole. Its error can only be judged from the band offsets, which have the functional's own error too. In our DFT code's HSE06 its barrier for holes from Si into amorphous SiO₂, as a mean over its interfaces, is 0.73 eV (16%) under the median of 4 laboratories' measurements. Over this study's defects the size checks average 0.02, 0.03 and 0.07 eV at charges 0, ±1 and ±2 (about 9, 3 and 6% of the initial-state changes), though far-reaching forms have none. At ±3 and ±4, where few have one, the correction for the defect's images averages 0.4 eV (25%). No higher charge has one, so those are the least sure. ", "conventions": "A shift is positive where the binding energy is higher, and counts from a layer's mean line in the clean stack: Si 2p from that of the Si and O 1s from that of the amorphous SiO₂. A mean line is that of the layer's regular inner atoms, with their mean initial state and the mean screening of up to three of them. A shift's initial-state part is that of the core's Kohn–Sham level in the ground state, and its final-state part is the rest, which comes from how the hole is screened. Each binding energy is calculated as a difference from the same line in a gas, and put on an absolute scale by the measured Si 2p at 107.3 eV in SiH₄ (as given in Ozaki, arXiv:1607.05544, 2016) and O 1s at 539.9 eV in H₂O (as given in Huang, J. Chem. Theory Comput., 20, 7990, 2024). A shift uses no measured value. The valence edge of Si is its bulk's, at the layer's middle in the clean stack, in each functional's own bands, and a crystal's includes spin–orbit coupling. Its distance from this cell's last filled level is our DFT code's, with r²SCAN's for PBEsol. A measurement from the Fermi level is higher by that level's height over the edge. An IAO charge is an atom's charge in our DFT code's intrinsic atomic orbitals, in HSE06, without the hole. Atoms keep their numbers in the clean stack. A depth counts from the plane that divides two layers, which an interface's own atoms can lie on either side of. Both interfaces are Si(001) under SiO₂. Added atoms follow the last. A change is an atom's binding energy with the defect, less its own in the clean stack. Places in Å count from the defect's centre, with z across the layers. A size check is what a cell of twice the area, relaxed again, would add to a line's initial-state part, going by the potential at that atom in our DFT code's HSE06. The values don't include it.", "mean_lines_of_the_clean_stack": [{"line": "Si 2p", "layer": "Si", "inner_atoms": 90, "of_which_a_hole_counts_in_the_mean": 1, "shift_eV": "the zero", "Si 2p binding energy from the valence edge of Si, eV": {"HSE06": 99.14, "r²SCAN": 99.29, "PBEsol": 99.61}, "standard_deviation_of_their_initial_state_shifts_in_PBEsol_eV": 0.09, "slope_of_the_layer's_initial_state_shifts_along_z_in_PBEsol_eV_per_nm": -0.01, "part of the line that is screening by the other layers, in the continuum model, eV": 0.02}, {"line": "Si 2p", "layer": "amorphous SiO₂", "inner_atoms": 15, "of_which_a_hole_counts_in_the_mean": 3, "shift_eV": {"HSE06": 4.08, "r²SCAN": 4.19, "PBEsol": 3.8}, "Si 2p binding energy from the valence edge of Si, eV": {"HSE06": 103.22, "r²SCAN": 103.48, "PBEsol": 103.42}, "standard_deviation_of_their_initial_state_shifts_in_PBEsol_eV": 0.16, "slope_of_the_layer's_initial_state_shifts_along_z_in_PBEsol_eV_per_nm": 0.08, "part of the line that is screening by the other layers, in the continuum model, eV": -0.25}, {"line": "O 1s", "layer": "amorphous SiO₂", "inner_atoms": 32, "of_which_a_hole_counts_in_the_mean": 3, "shift_eV": "the zero", "O 1s binding energy from the valence edge of Si, eV": {"HSE06": 532.24, "r²SCAN": 532.57, "PBEsol": 532.74}, "standard_deviation_of_their_initial_state_shifts_in_PBEsol_eV": 0.11, "slope_of_the_layer's_initial_state_shifts_along_z_in_PBEsol_eV_per_nm": 0.08, "part of the line that is screening by the other layers, in the continuum model, eV": -0.23}], "the_same_atoms_in_the_clean_stack": [{"atom": "Si166", "place": "1.2 Å into the Si from interface 1", "bonds_angstrom": {"O183": 1.662, "Si119": 2.366, "Si118": 2.366, "Si147": 2.444}, "iao_charge": 0.59, "Si 2p shift, eV": {"HSE06": 1.2, "r²SCAN": 1.21, "PBEsol": 1.08}, "parts_of_PBEsol's_shift_eV": {"initial_state": 0.8, "final_state": 0.28}}, {"atom": "Si161", "place": "1.8 Å into the amorphous SiO₂ from interface 1", "bonds_angstrom": {"O224": 1.61, "O189": 1.611, "O247": 1.623, "O183": 1.623}, "iao_charge": 1.83, "Si 2p shift, eV": {"HSE06": 3.78, "r²SCAN": 3.89, "PBEsol": 3.48}, "parts_of_PBEsol's_shift_eV": {"initial_state": 1.46, "final_state": 2.02}}, {"atom": "O189", "place": "2.5 Å into the amorphous SiO₂ from interface 1", "bonds_angstrom": {"Si154": 1.606, "Si161": 1.611}, "bond_angles_degrees": [162], "iao_charge": -0.94, "O 1s shift, eV": {"HSE06": -0.21, "r²SCAN": -0.21, "PBEsol": -0.22}, "parts_of_PBEsol's_shift_eV": {"initial_state": -0.03, "final_state": -0.19}}], "with_the_defect": [{"charge": "0", "net_spin_moment_mu_B": 0, "Fermi levels at which our DFT code's HSE06 has it lowest of the charges that stayed at the defect, in eV over the valence edge of Si where that layer comes nearest, in a gap of 1.13 eV": [0.0, 1.13], "place": "0.2 Å into the amorphous SiO₂ from interface 1", "new_bonds_angstrom": {"Si161–Si166": 2.56}, "atoms_with_a_hole": [{"atom": "Si166", "which": "1.4 Å from the defect's centre", "place": "1.0 Å into the Si from interface 1", "bonds_angstrom": {"Si118": 2.394, "Si119": 2.407, "Si147": 2.463, "Si161": 2.555}, "iao_charge": -0.07, "Si 2p shift, eV": {"HSE06": 0.51, "r²SCAN": 0.48, "PBEsol": 0.45}, "parts_of_PBEsol's_shift_eV": {"initial_state": 0.45, "final_state": 0.0}, "change_eV": {"HSE06": -0.69, "r²SCAN": -0.73, "PBEsol": -0.63}, "parts_of_PBEsol's_change_eV": {"initial_state": -0.35, "final_state": -0.28}, "size_check_eV": 0.01}, {"atom": "Si161", "which": "1.3 Å from the defect's centre", "place": "1.5 Å into the amorphous SiO₂ from interface 1", "bonds_angstrom": {"O224": 1.615, "O189": 1.619, "O247": 1.65, "Si166": 2.555}, "iao_charge": 1.48, "Si 2p shift, eV": {"HSE06": 2.93, "r²SCAN": 2.98, "PBEsol": 2.65}, "parts_of_PBEsol's_shift_eV": {"initial_state": 1.61, "final_state": 1.04}, "change_eV": {"HSE06": -0.85, "r²SCAN": -0.91, "PBEsol": -0.84}, "parts_of_PBEsol's_change_eV": {"initial_state": 0.14, "final_state": -0.98}, "size_check_eV": 0.01}, {"atom": "O189", "which": "2.3 Å from the defect's centre", "place": "2.1 Å into the amorphous SiO₂ from interface 1", "bonds_angstrom": {"Si154": 1.61, "Si161": 1.619}, "bond_angles_degrees": [170], "iao_charge": -0.93, "O 1s shift, eV": {"HSE06": -0.48, "r²SCAN": -0.47, "PBEsol": -0.49}, "parts_of_PBEsol's_shift_eV": {"initial_state": 0.11, "final_state": -0.6}, "change_eV": {"HSE06": -0.27, "r²SCAN": -0.27, "PBEsol": -0.26}, "parts_of_PBEsol's_change_eV": {"initial_state": 0.14, "final_state": -0.4}, "size_check_eV": 0.02}], "near_atoms_angstrom": {"Si161": [-0.19, -0.22, 1.25], "Si166": [0.18, -0.69, -1.24], "O189": [1.26, -0.55, 1.89], "O224": [-1.19, -1.44, 1.58], "O247": [-0.82, 1.03, 2.12], "Si119": [1.8, 0.24, -2.75], "Si118": [-1.68, -0.92, -2.72], "Si147": [0.95, -3.03, -1.33], "O255": [-3.69, 0.02, -0.6], "Si154": [2.76, -0.59, 2.48], "Si140": [-1.03, -2.87, 2.32], "O191": [3.75, -0.29, 1.25], "O200": [0.49, -3.37, 2.07], "O238": [3.01, 2.5, -1.04], "Si155": [-3.55, -1.37, -1.44], "Si2": [-1.67, 1.33, 3.49], "O209": [-3.21, -2.52, -0.35]}, "PBEsol's initial-state changes of the near atoms' lines, with no hole, eV": {"Si161 2p": 0.14, "Si166 2p": -0.35, "O189 1s": 0.14, "O224 1s": 0.07, "O247 1s": 0.09, "Si119 2p": 0.17, "Si118 2p": 0.11, "Si147 2p": 0.09, "O255 1s": -0.03, "Si154 2p": 0.03, "Si140 2p": 0.01, "O191 1s": -0.08, "O200 1s": -0.01, "O238 1s": -0.01, "Si155 2p": -0.05, "Si2 2p": 0.12, "O209 1s": -0.03}}], "agreement_of_the_functionals_on_the_changes": {"margin": 0.1, "all methods": {"on_each_atom's_sign": {"agree": 3, "disagree": 0}, "on_each_pair's_order": {"agree": 3, "disagree": 0}}, "r²SCAN against HSE06": {"on_each_atom's_sign": {"agree": 3, "disagree": 0}, "on_each_pair's_order": {"agree": 3, "disagree": 0}, "mean_difference": -0.0333, "mean_absolute_difference_as_percent_of_the_mean_size": 5.5, "mean_absolute_difference_in_changes_between_atoms_as_percent_of_their_mean_size": 10.3}, "PBEsol against HSE06": {"on_each_atom's_sign": {"agree": 3, "disagree": 0}, "on_each_pair's_order": {"agree": 3, "disagree": 0}, "mean_difference": 0.0267, "mean_absolute_difference_as_percent_of_the_mean_size": 4.4, "mean_absolute_difference_in_changes_between_atoms_as_percent_of_their_mean_size": 8.6}}, "median minutes for one hole on 32 CPUs, with each functional starting from the last one's orbitals": {"PBEsol": 3.9, "r²SCAN": 4.4, "HSE06": 19.1}, "run_times": ["single points of the ground state in VASP, in PBEsol, then r²SCAN, then HSE06, 2 runs (256 to 257 atoms): 2,164 to 2,269 s each on 32 vCPUs (AMD EPYC).", "single points with a core hole in VASP, in PBEsol, then r²SCAN, then HSE06, 13 runs (256 to 257 atoms): 1,223 to 2,345 s each on 32 vCPUs (AMD EPYC, Intel Xeon)."]}